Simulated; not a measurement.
{"formula": "Fe6NiPt12", "space_group": "R-3", "property": "Bader charges", "method": {"name": "r²SCAN, with Bader's analysis of the density", "program": "our DFT code", "known_error": "In our tests on over 100 crystals, our DFT code's and VASP's mean charges of an element differed by 0.01 e in the median, and by about 0.3 e at most, in perchlorates, where our DFT code's match a calculation with all the electrons."}, "notes": ["Sites are numbered by element in the order of the structure's list, and are given only where an element's atoms differ by 0.05 e or more.", "A Bader charge is not an oxidation state: in a salt it's usually smaller, and in an alloy it also counts how the atoms share the space.", "Our own script averages the atoms' charges, and gives any maximum of the density on a bond between two like atoms of a non-metal or metalloid to those atoms.", "Electrons between the atoms, as in an electride, count as an atom's unless the density has a maximum there.", "The values leave out spin–orbit coupling.", "The remaining notes are on the crystal's structure and ground state.", "r²SCAN puts the magnetic metals Cr, Fe and Co too low in energy beside many of their compounds, so one that has been made can seem unstable, most of all where that element is among its competing phases.", "r²SCAN can give a metal moments that are too large, or that the real one lacks, and can choose the wrong order."], "values": {"mean_charges_e": {"Fe": 0.87, "Ni": 0.48, "Pt": -0.47}, "charges_of_unlike_sites_e": {"Pt1": -0.43, "Pt2": -0.52}, "mean_basin_volumes_Å3": {"Fe": 9.9, "Ni": 10.4, "Pt": 16.9}}, "structure": {"cell": {"a": 11.858, "c": 6.703}, "sites": [["Fe", "18f", 0.0293, 0.2765, 0.3383], ["Ni", "3a", 0, 0, 0], ["Pt", "18f", 0.0084, 0.14, 0.6641], ["Pt", "18f", 0.0672, 0.5612, 0.6704]], "relaxed_in": "r²SCAN", "starting_structure": "a calculated one from the Alexandria database"}, "ground_state": {"method": "r²SCAN", "program": "our DFT code", "energy_above_hull_meV_per_atom": 55, "magnetic_order": "ferromagnetic"}, "run_times": {"this_property": ["Our DFT code, r²SCAN single point with Bader charges (19 atoms, 392 k-points, spin-polarised): 2.5 min on 16 vCPUs (Intel Xeon)."]}}